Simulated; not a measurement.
{"formula": "Sc6Ir5Ge", "space_group": "Immm", "property": "electric field gradients and quadrupole couplings", "method": {"name": "r²SCAN", "program": "dft", "known_error": "These runs use's own PAW data, which differ from the ground state's."}, "notes": ["The gradients are for atoms at rest. Vzz is the tensor's principal value of largest size. A coupling is the size of eQVzz/h, for the isotope's tabulated quadrupole moment Q (Stone, IAEA, INDC(NDS)-0833, 2021). A site's number counts its element's sites in the structure's order.", "Spin–orbit coupling is left out, which can move the gradients at and beside Ir. In our tests it moved some heavy elements' by next to nothing, and Bi's in Bi₂Se₃ by over half."], "caution": "Some of these results are doubtful; see the notes after them.", "structure": {"cell": {"a": 4.587, "b": 6.417, "c": 13.802}, "sites": [["Sc", "4g", 0, 0.2453, 0], ["Sc", "8l", 0, 0.252, 0.3314], ["Ir", "2b", 0, 0.5, 0.5], ["Ir", "4i", 0, 0, 0.1663], ["Ir", "4j", 0.5, 0, 0.3324], ["Ge", "2c", 0.5, 0.5, 0]], "relaxed_in": "r²SCAN", "starting_structure": "a calculated one from the Alexandria database"}, "values": {"sites": {"Sc1": {"Vzz_1e21_V_per_m2": 1.73, "asymmetry": 0.93, "isotope": "45Sc", "quadrupole_coupling_size_MHz": 9.2, "highest_NQR_line_MHz": 1.79}, "Sc2": {"Vzz_1e21_V_per_m2": 1.76, "asymmetry": 0.01, "isotope": "45Sc", "quadrupole_coupling_size_MHz": 9.38, "highest_NQR_line_MHz": 2.01}, "Ir1": {"Vzz_1e21_V_per_m2": -3.06, "asymmetry": 0.71, "Vzz_axis": "along c", "isotope": "191Ir", "quadrupole_coupling_size_MHz": 60.4, "highest_NQR_line_MHz": 32.7}, "Ir2": {"Vzz_1e21_V_per_m2": 0.56, "asymmetry": 0.35, "Vzz_axis": "along a", "isotope": "191Ir", "quadrupole_coupling_size_MHz": 11.1, "highest_NQR_line_MHz": 5.65}, "Ir3": {"Vzz_1e21_V_per_m2": 1.16, "asymmetry": 0.7, "Vzz_axis": "along c", "isotope": "191Ir", "quadrupole_coupling_size_MHz": 22.9, "highest_NQR_line_MHz": 12.4}, "Ge": {"Vzz_1e21_V_per_m2": 0.75, "asymmetry": 0.74, "isotope": "73Ge", "quadrupole_coupling_size_MHz": 3.55, "highest_NQR_line_MHz": 0.564}}}, "ground_state": {"method": "r²SCAN", "program": "dft", "energy_above_hull_meV_per_atom": 66, "magnetic_order": "none"}, "notes_on_the_results": {"notes": ["At Ir1, a coarser mesh of k-points changes the gradient by 7%.", "By Löwdin's projections in the DFT code, Ir1's d orbitals hold 8.11 electrons, and dxy + dx²−y² − (dxz + dyz)/2 − dz² is 0.00, with z along the axis of Vzz; Ir2's d orbitals hold 8.11 electrons, and dxy + dx²−y² − (dxz + dyz)/2 − dz² is −0.02, with z along the axis of Vzz; Ir3's d orbitals hold 8.11 electrons, and dxy + dx²−y² − (dxz + dyz)/2 − dz² is −0.01, with z along the axis of Vzz. These counts move charge from anions to cations, so they compare only between sites with like neighbours, and to about 0.03 electron. A positive imbalance makes Vzz more positive, but uneven p orbitals, which aren't counted, often outweigh it.", "The gradient at Ir1, Ir2 and Ir3 is less sure than the known error says.", "At Sc1, Sc2 and Ge, a coarser mesh of k-points may change the gradient by up to a quarter, or by 0.04 × 10²¹ V/m² where it is small.", "Where the asymmetry is near 1, Vzz's sign and axis say little."]}, "run_times": {"this_property": ["r²SCAN single point with electric field gradients (12 atoms, 960 k-points): 4.4 min on 4 vCPUs (Intel Xeon).", "r²SCAN single point with electric field gradients on a coarser k-mesh as a check (12 atoms, 480 k-points): 68 s on 4 vCPUs (Intel Xeon).", "r²SCAN single point (12 atoms, 480 k-points): 11 s on 16 vCPUs (AMD EPYC).", "Together these used 25 vCPU-minutes."]}}